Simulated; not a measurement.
{"formula": "Hf4AlC3", "space_group": "P6_3/mmc", "property": "phonon spectrum", "method": {"name": "harmonic phonons by finite displacements in r²SCAN", "program": "The DFT code for the forces and phonopy 4.13 for the interpolation, with our own scripts for the force constants and sums", "known_error": "In our tests on crystals that r²SCAN makes metals without moments, the entropy at 298 K was typically 2% from the measured one and at worst 13% too low (13 crystals), the highest optical frequency at Γ, without any longitudinal shift, typically 4% and at worst 14% (14), and the zone's boundary wasn't tested."}, "notes": ["The force constants are from frozen waves at 8 distinct wavevectors, on a superlattice that is at least 13 Å across. The softest waves were calculated again with more k-points.", "The electrons are smeared by 0.15 eV, which weakens any anomaly that comes from the Fermi surface.", "The sums over the modes are given whether or not the crystal survives to each temperature, and leave out anharmonicity, thermal expansion and the electrons' part.", "The k-points can move a metal's low modes far: in our tests a denser mesh raised one by half in one metal, and made a large imaginary one real in another.", "An instability that the Fermi surface causes between the calculated wavevectors could be missed, as could a weak one to a uniform strain.", "The Debye temperature is that of a Debye spectrum with the same mean frequency, and can lie far from the usual one, which rests on the sound waves.", "The dispersion's lines are in the reciprocal axes of the conventional cell, and run from Γ up to the wave that doubles the primitive cell. A point with * is interpolated, which is least sure for the lowest branches, and can make a real mode imaginary.", "The values leave out spin–orbit coupling."], "structure": {"cell": {"a": 3.287, "c": 24.914}, "sites": [["Hf", "4e", 0, 0, 0.1563], ["Hf", "4f", "1/3", "2/3", 0.0519], ["Al", "2c", "1/3", "2/3", 0.25], ["C", "2a", 0, 0, 0], ["C", "4f", "1/3", "2/3", 0.6097]], "relaxed_in": "r²SCAN", "starting_structure": "a calculated one from the Open Quantum Materials Database"}, "values": {"has_imaginary_modes": false, "highest_frequency_cm-1": 684, "optical_frequencies_at_gamma_cm-1": [37, 37, 55, 63, 63, 80, 80, 94, 109, 109, 116, 116, 119, 138, 138, 139, 139, 160, 174, 174, 174, 174, 174, 225, 230, 312, 314, 450, 459, 543, 543, 544, 544, 549, 549, 550, 550, 573, 579, 582, 582, 582, 582, 655, 657], "frequencies_at_zone_boundary_cm-1": {"A": [23, 23, 23, 23, 35, 35, 73, 73, 73, 73, 108, 108, 113, 113, 113, 113, 138, 138, 138, 138, 168, 168, 174, 174, 174, 174, 227, 227, 314, 314, 454, 454, 543, 543, 543, 543, 549, 549, 549, 549, 577, 577, 582, 582, 582, 582, 656, 656], "M": [84, 84, 116, 116, 132, 137, 137, 141, 145, 147, 147, 152, 154, 155, 158, 158, 163, 164, 164, 174, 180, 183, 191, 192, 192, 198, 221, 223, 324, 325, 530, 533, 543, 546, 565, 565, 565, 566, 572, 572, 586, 587, 615, 616, 643, 644, 684, 684], "L": [84, 84, 116, 116, 134, 134, 140, 140, 144, 144, 152, 152, 155, 155, 156, 156, 164, 164, 170, 170, 181, 181, 192, 192, 195, 195, 222, 222, 324, 324, 531, 531, 544, 544, 565, 565, 565, 565, 572, 572, 586, 586, 616, 616, 644, 644, 684, 684]}, "dispersion_cm-1": {"(ζ, 0, 0)": {"ζ = 0": [0, 0, 0, 37, 37, 55, 63, 63, 80, 80, 94, 109, 109, 116, 116, 119, 138, 138, 139, 139, 160, 174, 174, 175, 175, 175, 225, 230, 312, 314, 450, 459, 543, 543, 544, 544, 549, 549, 550, 550, 573, 579, 582, 582, 582, 582, 655, 657], "ζ = 1/4": [83, 94, 95, 97, 99, 101, 108, 110, 124, 130, 131, 133, 136, 141, 148, 149, 150, 159, 161, 163, 169, 170, 173, 183, 183, 198, 211, 215, 316, 317, 503, 505, 531, 532, 549, 549, 560, 561, 577, 578, 586, 586, 598, 599, 614, 615, 640, 641], "ζ = 1/2": [84, 84, 116, 116, 132, 137, 137, 141, 145, 147, 147, 152, 154, 155, 158, 158, 163, 164, 164, 174, 180, 183, 191, 192, 192, 198, 221, 223, 324, 325, 530, 533, 543, 546, 565, 565, 565, 566, 572, 572, 586, 587, 615, 616, 643, 644, 684, 684]}, "(ζ, ζ, 0)": {"ζ = 0": [0, 0, 0, 37, 37, 55, 63, 63, 80, 80, 94, 109, 109, 116, 116, 119, 138, 138, 139, 139, 160, 174, 174, 175, 175, 175, 225, 230, 312, 314, 450, 459, 543, 543, 544, 544, 549, 549, 550, 550, 573, 579, 582, 582, 582, 582, 655, 657], "ζ = 1/3*": [102, 103, 141, 141, 144, 144, 147, 147, 148, 153, 158, 158, 161, 165, 165, 169, 175, 175, 178, 178, 185, 188, 192, 192, 193, 193, 200, 201, 324, 324, 540, 540, 541, 541, 567, 567, 594, 594, 596, 596, 616, 617, 621, 621, 644, 644, 645, 645], "ζ = 1/2": [84, 84, 116, 116, 132, 137, 137, 141, 145, 147, 147, 152, 154, 155, 158, 158, 163, 164, 164, 174, 180, 183, 191, 192, 192, 198, 221, 223, 324, 325, 530, 533, 543, 546, 565, 565, 565, 566, 572, 572, 586, 587, 615, 616, 643, 644, 684, 684]}, "(0, 0, ζ)": {"ζ = 0": [0, 0, 0, 37, 37, 55, 63, 63, 80, 80, 94, 109, 109, 116, 116, 119, 138, 138, 139, 139, 160, 174, 174, 175, 175, 175, 225, 230, 312, 314, 450, 459, 543, 543, 544, 544, 549, 549, 550, 550, 573, 579, 582, 582, 582, 582, 655, 657], "ζ = 1/4*": [12, 12, 18, 32, 32, 49, 66, 66, 78, 78, 99, 110, 110, 115, 115, 116, 138, 138, 139, 139, 162, 173, 174, 174, 175, 175, 226, 229, 313, 314, 451, 457, 543, 543, 544, 544, 549, 549, 550, 550, 574, 578, 582, 582, 582, 582, 655, 656], "ζ = 1/2": [23, 23, 23, 23, 35, 35, 73, 73, 73, 73, 108, 108, 113, 113, 113, 113, 138, 138, 138, 138, 168, 168, 174, 174, 174, 174, 227, 227, 314, 314, 454, 454, 543, 543, 543, 543, 549, 549, 549, 549, 577, 577, 582, 582, 582, 582, 656, 656]}}, "density_of_states": {"bin_width_cm-1": 40, "percent_of_modes": [0, 2, 10, 22, 21, 4, 0, 2, 2, 0, 0, 0, 1, 10, 14, 8, 4, 0]}, "mean_frequency_cm-1": 319, "mean_frequency_by_element_cm-1": {"Hf": 155, "Al": 205, "C": 577}, "debye_temperature_of_the_mean_frequency_K": 613, "widest_gap_cm-1": 125, "branch_groups": [{"branches": 28, "range_cm-1": [0, 230], "kinetic_energy_percent": {"Hf": 85, "Al": 15}}, {"branches": 2, "range_cm-1": [312, 325], "kinetic_energy_percent": {"Al": 95}}, {"branches": 18, "range_cm-1": [450, 684], "kinetic_energy_percent": {"C": 99}}], "zero_point_energy_meV_per_atom": 59.4, "vibrational_free_energy_meV_per_atom": {"50 K": 59, "100 K": 57, "200 K": 45, "298 K": 26, "600 K": -73, "1000 K": -259}, "vibrational_entropy_J_per_K_mol_atoms": {"50 K": 1.5, "100 K": 6.5, "200 K": 15.8, "298 K": 23.0, "600 K": 38.3, "1000 K": 50.5}, "isochoric_heat_capacity_J_per_K_mol_atoms": {"50 K": 4.1, "100 K": 10.3, "200 K": 16.4, "298 K": 19.8, "600 K": 23.3, "1000 K": 24.3}, "isochoric_specific_heat_at_298_K_J_per_g_K": 0.204, "mean_on_site_force_constant_N_per_m": {"Hf": 280, "Al": 78, "C": 239}, "rms_displacement_along_one_axis_at_298_K_Å": {"Hf": 0.05, "Al": 0.105, "C": 0.06}, "rms_displacement_along_one_axis_at_0_K_Å": {"Hf": 0.026, "Al": 0.06, "C": 0.05}, "rms_displacement_by_axis_at_298_K_Å": {"Hf": {"c": 0.051, "perpendicular to c": 0.049}, "Al": {"c": 0.061, "perpendicular to c": 0.121}, "C": {"c": 0.063, "perpendicular to c": 0.058}}}, "ground_state": {"method": "r²SCAN", "program": "dft", "energy_above_hull_meV_per_atom": 0, "magnetic_order": "none"}, "notes_on_the_results": {"notes": ["The zone's boundary is listed only where a wave doubles the cell. The softest mode there has 93% of its kinetic energy on Hf, and moves the atoms mostly perpendicular to c."]}, "run_times": {"this_property": ["r²SCAN single point (16 atoms, 512 k-points): 69 s on 4 vCPUs (Intel Xeon).", "r²SCAN single point, 65 runs: from 20 s (16 atoms, 1,600 k-points) to 14 min (32 atoms, 800 k-points) on 16 vCPUs, summing to 4.2 h.", "phonopy, phonon spectrum and thermal properties from given force constants (16 atoms): 2 s on 4 vCPUs (Intel Xeon).", "phonopy, phonon density of states from given force constants (16 atoms): 2 s on 4 vCPUs (Intel Xeon).", "phonopy, phonon dispersion from given force constants (16 atoms): 1 s on 4 vCPUs (Intel Xeon).", "Together these used 67 vCPU-hours."]}}